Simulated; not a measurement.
{"material": "amorphous Ge₄₄Se₂₈Te₂₈", "nominal_atomic_percent": {"Ge": 44.0, "Se": 28.0, "Te": 28.0}, "how_its_cells_were_made": "A learned potential (a NEP) cooled 6 melts of about 100 atoms (starting temperature 1200 K) at 0.7 K/ps, under 0.3 GPa, and another, PET-MAD, annealed them. VASP, in r²SCAN+rVV10 without spin, then relaxed each glass's atoms and volume at 0 K. The melts were cooled under a load, which was chosen to bring six trial glasses near their measured densities. So fast a quench leaves more disorder than a real glass has, and the composition may really crystallise or unmix.", "cell": "Number 5 of 6. One cell's values scatter about the glass's.", "atoms_in_the_cell": {"Ge": 44, "Se": 28, "Te": 28}, "structure": {"method": "A learned potential's quench, last relaxed in r²SCAN+rVV10 by our DFT code.", "cubic_cell_side_angstrom": 14.335, "positions_angstrom": {"Ge": [[2.57, 6.08, 13.17], [6.36, 2.17, 1.79], [12.5, 11.77, 9.73], [8.13, 8.17, 14.02], [3.05, 11.55, 1.79], [8.79, 6.91, 5.5], [3.74, 7.94, 0.21], [1.81, 6.21, 3.13], [9.31, 2.22, 10.99], [9.63, 13.8, 7.55], [2.95, 11.31, 12.36], [11.01, 2.11, 4.32], [0.28, 0.05, 3.33], [2.89, 4.56, 8.29], [3.49, 11.92, 7.34], [4.9, 8.27, 7.34], [14.01, 8.23, 9.62], [5.91, 9.24, 14.33], [6.85, 5.44, 11.76], [12.05, 12.23, 1.76], [3.44, 5.72, 10.72], [8.72, 13.75, 11.1], [11.9, 4.99, 10.84], [12.38, 5.41, 6.5], [8.21, 4.2, 4.05], [1.8, 0.79, 6.8], [1.62, 4.08, 1.83], [9.24, 11.11, 2.16], [12.9, 1.41, 9.02], [6.31, 1.02, 6.42], [6.61, 12.96, 14.21], [1.96, 1.89, 3.02], [0.04, 5.72, 13.19], [5.75, 0.87, 13.18], [6.76, 2.4, 9.74], [11.31, 8.37, 11.5], [3.57, 9.95, 4.04], [12.96, 1.13, 11.52], [2.2, 6.69, 5.56], [12.35, 5.59, 2.37], [9.52, 0.53, 0.21], [6.99, 10.6, 6.45], [1.5, 11.02, 8.64], [0.2, 12.72, 12.51]], "Se": [[12.05, 14.03, 7.58], [0.77, 2.13, 8.46], [7.72, 0.08, 1.93], [8.46, 1.54, 7.67], [9.75, 3.3, 2.48], [9.16, 4.63, 6.19], [4.23, 5.76, 6.48], [7.37, 6.37, 3.64], [5.65, 8.96, 5.01], [3.24, 4.12, 0.09], [3.94, 7.15, 2.45], [8.92, 12.58, 13.42], [5.36, 2.86, 7.82], [12.06, 13.34, 12.07], [5.37, 10.93, 8.4], [6.32, 2.77, 4.27], [13.82, 4.08, 0.71], [0.11, 4.71, 11.05], [8.05, 2.07, 13.16], [0.45, 12.35, 2.03], [2.09, 9.05, 5.77], [10.85, 7.84, 4.94], [0.54, 12.88, 9.89], [3.82, 12.23, 5.05], [3.56, 14.17, 8.11], [2.23, 9.88, 0.03], [13.14, 9.9, 11.55], [0.34, 13.66, 5.62]], "Te": [[4.12, 0.51, 2.36], [0.6, 6.04, 7.51], [9.0, 11.84, 9.13], [3.31, 13.75, 14.21], [11.38, 7.45, 9.08], [9.79, 8.61, 1.62], [12.28, 0.69, 2.28], [9.16, 13.46, 5.04], [8.68, 4.84, 10.07], [14.15, 7.64, 2.51], [5.99, 14.03, 10.79], [11.58, 3.55, 8.45], [2.5, 9.38, 10.45], [6.24, 11.09, 1.91], [0.91, 0.99, 12.73], [12.55, 11.12, 4.1], [11.4, 2.84, 12.66], [9.9, 10.67, 4.94], [7.72, 8.12, 7.61], [4.92, 3.61, 11.59], [13.26, 3.88, 4.4], [7.82, 5.6, 14.18], [5.66, 10.93, 12.36], [2.89, 2.61, 5.31], [8.82, 9.1, 11.66], [13.66, 10.02, 7.61], [11.95, 6.77, 13.51], [5.44, 7.48, 10.92]]}}, "density": {"method": "The volume that VASP's r²SCAN+rVV10 gave after the learned potential's quench.", "known_error": "It was about 4% under the measured density in 32 chalcogenide glasses and films.", "g_per_cm3": 5.06}, "thermal_conductivity": {"method": "Calculated by the harmonic theory of Allen and Feldman, in r²SCAN+rVV10 without spin, by our plane-wave PAW DFT code. That relaxed the cell's atoms again at its volume, to 0.003 eV/Å, and found its force constants by perturbation theory, at 300 eV and Γ. They were interpolated to 4×4×4 wavevectors. The long-ranged forces of the Born charges are left out in this cell, and the levels there are smeared by 0.05 eV. A mode's diffusivity sums its couplings to the others by the heat flux, and we gave that sum's delta function a Gaussian's standard deviation of 0.36 meV, which is four spacings of the lower half of the modes. The modes have Bose–Einstein statistics, and the structure is frozen at every temperature. Anharmonicity, the long free paths of sound waves, any electrons' heat and a film's interfaces are left out.", "known_error": "It usually reads low, and it failed its check on changes. For about 35 chalcogenide glasses and films at room temperature, it gave a median of about 0.75 of the measured value, and 0.6 to 1.15 for eight in ten. Most bulk selenides read about 0.7, as did Ge₂Sb₂Te₅, the best-measured film, while one laboratory's films and two Te-rich glasses mostly read high. It followed the changes among bulk Ge–Ga–Se glasses, but among like tellurides it did worse than assuming none. Other temperatures are unchecked, and many such glasses soften or crystallise below 600 K.", "at_300_k_w_per_m_k": 0.173, "along_x_y_and_z_at_300_k_w_per_m_k": [0.172, 0.195, 0.152], "by_temperature_w_per_m_k": {"100 K": 0.159, "150 K": 0.167, "200 K": 0.17, "250 K": 0.172, "300 K": 0.173, "400 K": 0.174, "500 K": 0.174, "600 K": 0.175}, "notes_on_the_results": {"cautions": ["Its response to a field was very uneven, or off by over 10% by the program's estimate, so it was run again without the field."]}}, "run_times": ["r²SCAN+rVV10 relaxation, perturbation theory with a field and Allen–Feldman sums in our DFT code (100 atoms): 1,193 s on 16 vCPUs (AMD EPYC).", "r²SCAN+rVV10 relaxation, perturbation theory and Allen–Feldman sums in our DFT code (100 atoms): 1,025 s on 16 vCPUs (AMD EPYC)."]}